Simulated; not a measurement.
{"formula": "Ag7PbP3S12", "space_group": "P2_1/c", "property": "the band gap in LAK, TASK, mTASK or HLE17, semilocal stand-ins for a hybrid", "method": {"name": "a meta-GGA made for gaps, starting from the crystal as relaxed in r²SCAN", "program": "VASP 6.6.1", "settings": {"functional": "HLE17"}, "run_in": "HLE17", "in_general": "Each meta-GGA is self-consistent on the ground state's structure and magnetic order, without spin–orbit coupling. Against measured gaps, our mean signed errors for s–p semiconductors and for insulators over 4.5 eV were: TASK +0.1 and −0.5 eV, mTASK +0.4 and +0.5, LAK −0.2 and −2.4, HLE17 −0.3 and −1.7, and r²SCAN −0.6 and −2.5. All were low for oxides with empty d shells, and TASK averaged −0.7 in oxides and fluorides. VASP gives the levels, and our own scripts find the band edges. Any check in GPAW calls Libxc through a wrapper of our own for LAK and HLE17, and makes some of its PAW files afresh.", "caveats": ["HLE17's authors scaled its exchange and correlation empirically, partly to match semiconductors' measured band gaps, and this crystal may have been among those used."]}, "values": {"band_gap_in_HLE17_in_eV": 2.46, "excess_of_the_least_direct_gap_over_the_band_gap_in_HLE17_in_eV": 0}, "structure": {"cell": {"a": 10.866, "b": 9.927, "c": 21.347, "beta": 118.97}, "sites": [["Ag", "4e", 0.0213, 0.1072, 0.4258], ["Ag", "4e", 0.0361, 0.6094, 0.5681], ["Ag", "4e", 0.3239, 0.1137, 0.2434], ["Ag", "4e", 0.3332, 0.7075, 0.0838], ["Ag", "4e", 0.356, 0.6378, 0.916], ["Ag", "4e", 0.3821, 0.5143, 0.5302], ["Ag", "4e", 0.3841, 0.1026, 0.7549], ["Pb", "4e", 0.0722, 0.5371, 0.2865], ["P", "4e", 0.0282, 0.7447, 0.4172], ["P", "4e", 0.3135, 0.7476, 0.7311], ["P", "4e", 0.3342, 0.2489, 0.4052], ["S", "4e", 0.0852, 0.2468, 0.6923], ["S", "4e", 0.1083, 0.2467, 0.0433], ["S", "4e", 0.1207, 0.2358, 0.3521], ["S", "4e", 0.1408, 0.5637, 0.4355], ["S", "4e", 0.1756, 0.6041, 0.9597], ["S", "4e", 0.1995, 0.7117, 0.7831], ["S", "4e", 0.241, 0.5824, 0.1673], ["S", "4e", 0.2848, 0.5898, 0.6609], ["S", "4e", 0.3802, 0.0683, 0.871], ["S", "4e", 0.4095, 0.2449, 0.0131], ["S", "4e", 0.4271, 0.0943, 0.3783], ["S", "4e", 0.48, 0.2404, 0.1949]], "relaxed_in": "r²SCAN", "starting_structure": "a measured one from the Crystallography Open Database"}, "notes_on_the_results": {"notes": ["Band gap in HLE17, by VASP, on the structure that r²SCAN gave: 2.46 eV, direct, at Γ.", "Band gap in r²SCAN itself, by our DFT code in the ground state: 2.03 eV, direct, at the zone-boundary point k = (0.5, 0, 0). Here k is in the reciprocal axes of the conventional cell."]}, "run_times": {"this_calculation": ["VASP, HLE17 ground state and band-edge search (92 atoms, 8 k-points): 7.1 h on 60 vCPUs (AMD EPYC)."]}}